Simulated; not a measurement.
{"formula": "Sc3PtSi3", "space_group": "C2/m", "property": "optical response and colour of a metal", "method": {"name": "r²SCAN", "program": "dft", "known_error": "In our tests on 21 metals, its reflectance near 633 nm missed the measured one by 4 percentage points in the median, but by 19 to 28 in copper, TiN and AuAl₂, and in an earlier test by 38 in VN."}, "notes": ["The spectrum is that of independent particles, without local fields or spin–orbit coupling. The free electrons' damping isn't calculated, but taken as 0.1 eV. The transitions between bands are smeared by 0.1 eV, and their lifetimes, which would smooth peaks and dips, are left out.", "A reflectance is a flat surface's at normal incidence, and the colour is that of its mirror reflection in daylight. They and ε are means over polarisations. The film is free-standing and has that mean ε, and the sunlight is AM1.5G. The sphere is far smaller than the wavelength, and a value for a range is a mean over photon energy.", "The lowest plasmon is taken as the first energy at which ε₁ rises through zero with an ε₂ under 2, or under 5 if that zero is sharp. The strongest peak of energy loss can lie far higher. Over 8 eV ε₁ often grazes zero, so the plasmon can be many eV wide, and another zero could have counted. Its energy hasn't been tested against measurement."], "caution": "The crystal's structure or ground state is in some doubt; see the notes after the results.", "structure": {"cell": {"a": 9.923, "b": 4.056, "c": 12.957, "beta": 109.66}, "sites": [["Sc", "4i", 0.0236, 0, 0.3743], ["Sc", "4i", 0.1034, 0, 0.9241], ["Sc", "4i", 0.2381, 0, 0.2235], ["Pt", "4i", 0.2569, 0, 0.6077], ["Si", "4i", 0.3735, 0, 0.4573], ["Si", "4i", 0.3849, 0, 0.9259], ["Si", "4i", 0.4732, 0, 0.7718]], "relaxed_in": "r²SCAN", "starting_structure": "a calculated one from the Alexandria database"}, "values": {"unscreened_plasma_energy_of_free_electrons_eV": 2.6, "least_unscreened_plasma_energy_over_polarisations_eV": 2.33, "polarisation_of_plasmon_and_onset": "in the direction in which the crystal conducts best", "lowest_plasmon_eV": 16.6, "interband_onset_eV": null, "reflectance_percent": {"450 nm": 46, "550 nm": 45, "633 nm": 46, "650 nm": 46}, "permittivity_at_633_nm": {"ε1": 4.7, "ε2": 16}, "interband_ε2": {"0.5 eV": 62, "0.75 eV": 48, "1 eV": 30, "1.25 eV": 15, "1.5 eV": 15, "2 eV": 15, "3 eV": 13, "5 eV": 11}, "colour_CIELAB": {"L*": 73, "a*": 0, "b*": -1, "C*": 1}, "sunlight_absorbed_by_an_opaque_piece_percent": 49, "daylight_through_a_10_nm_film_percent": 29, "width_of_hyperbolic_range_eV": 0.0, "absorption_of_a_small_sphere_in_water_um2_per_um3": {"400 to 700 nm": 14, "700 to 1350 nm": 7.0}, "mean_interband_ε2_from_800_to_2500_nm": 32}, "ground_state": {"method": "r²SCAN", "program": "dft", "energy_above_hull_meV_per_atom": 27, "magnetic_order": "none"}, "notes_on_the_results": {"notes": ["The free electrons' plasma energy is 2.60 eV (3.0 at 16° from a, 2.4 along b and 2.3 at 35° from c). The plasmon is given for light polarised in the direction in which the crystal conducts best. That polarisation's ε₁ first rises through zero at 1.36 eV, but with an ε₂ of 16 that is too damped to count as a plasmon. The lowest zero that is sharp, or has little loss, is the plasmon at 16.60 eV.", "For light polarised in the direction in which the crystal conducts best, the ε₂ of the transitions between bands is already over 1 at 0.3 eV, the lowest energy that is looked at, so no onset is given. A clear window, in which it stays under 1 just above the plasmon, is looked for only where the plasmon lies under 5 eV.", "At 633 nm, depending on the polarisation, the reflectance runs from 45 to 47%, a contrast of 2 points.", "Between 0.5 and 5 eV, a small sphere of it in water absorbs with its most prominent peak at 1.33 eV, where its cross-section for each volume is 9.5 μm² per μm³ and ε is −2.7 + 11i for the polarisation that absorbs most. By 5 eV that cross-section has risen further, to 44. The sphere's plasmon needs ε₁ near −3.5 and a small ε₂.", "From 4.88 eV to 5.68 eV, ε₁ is negative for one polarisation and positive for another, and that is the widest of several such stretches. But to count as hyperbolic it has to be larger in size than ε₂ in both, and no such range is 0.05 eV wide. Within that stretch it comes nearest at 5.05 eV, where ε is −1.3 + 12i at 38° from c and 1.1 + 11i at 18° from a.", "The remaining notes are on the crystal's structure and ground state.", "The crystal lies 27 meV per atom above another structure of this formula, one from the Materials Project in space group Pnma."]}, "run_times": {"this_property": ["r²SCAN single point with independent-particle optics (14 atoms, 288 k-points, 144-point k-mesh for the optics, 177 bands, k·p interpolation between the k-points): 69 s on 16 vCPUs (AMD EPYC)."]}}